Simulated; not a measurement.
{"formula": "AuAsF6", "space_group": "C2/c", "property": "refractive index and optical absorption", "method": {"name": "r²SCAN by independent particles, moved to HSE06's gap, without excitons, local fields, phonons or spin–orbit coupling", "program": "dft", "known_error": "In our tests on 54 crystals with direct gaps over 1.2 eV, it missed the refractive index measured below the gap by 3% on average, while Abbe numbers were about a quarter too high, and absorption near the edge was often only half the measured."}, "notes": ["Local fields would lower the index and the absorption most for light polarised perpendicular to its chains. If p, d or f levels of Au form a band edge, spin–orbit coupling mixes them, which can brighten a weak or forbidden transition, though not one that parity forbids, and can shrink the spread between polarisations.", "The onsets share the error of HSE06's gap. In our tests on 150 semiconductors to which it gave 1 to 4 eV, HSE06 missed the measured gap by 0.3 eV on average, and was up to about 1 eV too narrow in ionic ones.", "The remaining notes are on the crystal's structure and ground state.", "In our tests on compounds of Rh, Ir, Pd, Pt or Au with oxygen or a halogen, the gap in r²SCAN was typically 30 to 50% narrower than HSE06's, which may itself be too wide.", "With spin–orbit coupling a gap in r²SCAN is usually too narrow, so it needn't be nearer the real one than the gap without."], "caution": "Some of these results are doubtful; see the notes after them.", "values": {"refractive_index_at_long_wavelengths": 1.55, "electronic_permittivity": 2.41, "refractive_index_at_589_nm": 1.57, "refractive_index_at_589_nm_by_polarisation": {"along b": 1.56, "along a": 1.57, "perpendicular to the ab plane": 1.58}, "birefringence_at_long_wavelengths": 0.017, "birefringence_at_589_nm": 0.016, "abbe_number": 44, "onset_of_direct_absorption_at_1_per_μm_eV": 3.68, "onset_above_band_gap_eV": 0.28, "onset_of_direct_absorption_at_10_per_μm_eV": 7.53, "direct_absorption_at_589_nm_per_μm": 0, "efficiency_of_an_ideal_solar_cell_0.5_μm_thick_by_direct_absorption_percent": 0.6}, "structure": {"cell": {"a": 9.859, "b": 4.762, "c": 10.036, "beta": 84.1}, "sites": [["Au", "4e", 0, 0.0142, 0.25], ["As", "4c", 0.25, 0.25, 0], ["F", "8f", 0.1285, 0.4277, 0.9226], ["F", "8f", 0.2149, 0.4535, 0.141], ["F", "8f", 0.1227, 0.0015, 0.564]], "relaxed_in": "r²SCAN", "starting_structure": "a calculated one from the Alexandria database"}, "ground_state": {"method": "r²SCAN", "program": "dft", "energy_above_hull_meV_per_atom": 52, "magnetic_order": "none"}, "notes_on_the_results": {"notes": ["Every transition is moved up by 1.20 eV, which makes the least direct gap 3.52 eV, as in HSE06. The band gap in HSE06 is 3.40 eV, and without phonons nothing is absorbed between the two.", "The transition across r²SCAN's least direct gap, at Γ, is forbidden or nearly so: its Kane energy 2|p|²/m is under 0.01 eV. No transition at that point up to 3.0 eV higher has a mean Kane energy of 1 eV.", "Some polarisation reaches 1 per μm at 3.61 eV, and at 4.96 eV all of them do, a spread of 1.35 eV. The first polarisation lies at 35° from a and the last at 30° from c, 80° apart.", "Up to 11 eV, the mean ε₂, smoothed by 0.1 eV, has peaks of 0.19 at 4.4 eV, 1.6 at 8.6 eV, 3.0 at 9.8 eV and 2.2 at 10.5 eV.", "Spin–orbit coupling, which is left out, narrows the least direct gap by 0.27 eV, and may move the onsets by as much.", "The remaining notes are on the crystal's structure and ground state.", "The crystal's relaxation moved far from the starting structure."]}, "run_times": {"this_property": ["HSE06 single point with band energies (16 atoms, 50 k-points, bands at 5 k-points): 27 s on 16 vCPUs (AMD EPYC).", "r²SCAN single point with independent-particle optics (16 atoms, 72 k-points, 36-point k-mesh for the optics, 126 bands, k·p interpolation between the k-points): 31 s on 4 vCPUs (AMD EPYC).", "r²SCAN single point with independent-particle optics (16 atoms, 72 k-points, 1 k-point for the optics, 24 empty bands): 13 s on 4 vCPUs (AMD EPYC).", "Together these used 10 vCPU-minutes."]}}